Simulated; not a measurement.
{"material": "amorphous Ta₅₅Ge₄₀Zn₅ oxide", "family": "optical oxide films and glasses", "design": {"base": "Ta", "second": "Zn", "second_percent": 5, "third": "Ge", "third_percent": 40, "fourth": null, "fourth_percent": 0}, "nominal_atomic_percent": {"Ge": 12.4, "O": 68.99, "Ta": 17.05, "Zn": 1.55}, "method": "One cell of this glass, which learned potentials quenched from the melt and DFT then relaxed. One cell's values scatter about the glass's. Springs kept the hot anions from pairing. So fast a quench leaves more disorder than a real glass has, and the composition may really crystallise or unmix. VASP then calculated the cells in r²SCAN+rVV10 at one k-point, without spin. A cell counts as relaxed if no force is over 0.15 eV/Å. A learned potential proposes how the ions follow a strain or a field, and directions in which it slides are pinned. That can leave one cell's modulus a fifth too high. The moduli are Voigt's averages, an upper bound. Neighbours are counted within 1.32 times the cation's usual distance to its three nearest anions, and their means are over the cations. The mean bond length averages each kind of bond's median. The formation energy is from the elements' crystals and molecules, whose runs had their own cutoff and k-meshes, with no correction. The electrons' responses are plain r²SCAN's. The spectrum is of independent electrons on a finer mesh, with the empty bands raised by HSE06's shift. Tauc's line is fitted where α is 30,000 to 200,000 per cm, and no gap is given where it ends well below the cells' lowest transitions. The index is at 633 nm, from ε∞ in a finite field, with that spectrum's dispersion.", "check_against_measurements": {"summary": "Against measurements on dense films and bulk glasses of oxides and oxynitrides, this method's mean error, and its root-mean-square error in a change, were: density 1% low and 5% (45 cases); Young's modulus 18% low and 21% (29 cases); index 1% high and 3% (34 cases); dielectric constant κ 3% low and 37% (76 cases); Tauc gap 13% low and 23% (31 cases, and 1 with no value). Over amorphous materials of all sorts, they were 1% high and 2% for 50 bond lengths, and 1% high and 13% for 53 coordination numbers. No formation energy or thermal conductivity was compared.", "properties": {"density": {"bar": "met", "least_change_taken_as_resolved": "12%"}, "Young's modulus": {"bar": "missed, with an error in a change of 21% (23% among films), against a bar of 11% and 64% for predicting no change", "least_change_taken_as_resolved": "26%"}, "refractive index": {"bar": "missed, with an error in a change of 4.1% among films, against a bar of 3.5% and 19% for predicting no change", "least_change_taken_as_resolved": "7%"}, "dielectric constant κ": {"bar": "missed, with an error in a change of 37% (45% among films), against a bar of 15% and 90% for predicting no change", "least_change_taken_as_resolved": "57%"}, "Tauc gap": {"bar": "missed, with an error in a change of 23%, against a bar of 9% and 39% for predicting no change", "least_change_taken_as_resolved": "26%"}, "mean bond length": {"bar": "missed, with an error in a change of 2.7% among films, against a bar of 2% and 22% for predicting no change", "least_change_taken_as_resolved": "4%"}, "mean coordination number": {"bar": "missed, with an error in a change of 13% (15% among films), against a bar of 10% and 69% for predicting no change", "least_change_taken_as_resolved": "17%"}}}, "atoms_in_the_cell": {"Ge": 13, "O": 67, "Ta": 16, "Zn": 1}, "density_g_per_cm3": 5.972, "youngs_modulus_gpa": 63.331, "mean_coordination": 4.833, "mean_bond_length_angstrom": 1.876, "formation_energy_ev_per_atom": -2.449, "static_dielectric_constant": 11.306, "refractive_index": 1.904, "tauc_gap_ev": 4.983, "bulk_modulus_gpa": 37.695, "shear_modulus_gpa": 25.956, "electronic_dielectric_constant": 3.509, "hse06_gap_between_levels_at_gamma_ev": 4.953, "failures": [], "structure_from_the_learned_potential": {"cubic_cell_side_angstrom": 11.322, "positions_angstrom": {"Ge": [[4.608, 10.357, 5.099], [5.182, 1.463, 7.107], [4.107, 2.757, 11.118], [7.765, 10.113, 6.293], [2.277, 11.178, 9.09], [3.344, 5.636, 1.57], [7.655, 8.759, 1.223], [0.573, 6.846, 9.281], [9.307, 5.558, 8.318], [10.465, 0.199, 2.746], [2.221, 2.399, 7.544], [1.352, 4.111, 11.143], [0.692, 7.117, 2.29]], "O": [[0.13, 0.934, 3.954], [1.857, 7.099, 6.206], [10.84, 5.855, 1.868], [6.28, 2.58, 1.718], [8.144, 9.817, 7.956], [4.715, 7.888, 7.558], [10.774, 8.117, 9.799], [3.946, 2.467, 7.795], [4.23, 10.947, 3.49], [9.765, 10.091, 3.456], [6.668, 9.288, 9.954], [11.187, 10.939, 1.257], [2.329, 6.728, 2.625], [6.366, 4.496, 8.519], [2.022, 4.464, 1.407], [1.811, 2.102, 5.83], [3.632, 6.831, 0.268], [6.895, 4.803, 11.313], [8.404, 4.303, 1.948], [8.969, 4.577, 9.701], [3.762, 5.412, 7.488], [3.733, 0.478, 9.813], [8.051, 2.132, 11.141], [6.622, 0.533, 2.85], [4.83, 5.621, 2.535], [10.323, 2.178, 6.385], [8.181, 10.419, 1.168], [1.335, 10.337, 10.282], [9.645, 10.202, 10.232], [8.1, 2.355, 8.406], [8.86, 8.89, 5.662], [0.476, 8.276, 0.99], [8.158, 8.012, 2.711], [4.516, 2.575, 3.821], [5.679, 6.727, 9.631], [8.469, 7.938, 11.256], [1.361, 1.193, 8.47], [10.926, 3.362, 3.296], [11.123, 3.393, 0.268], [2.032, 7.602, 8.75], [6.253, 9.796, 5.469], [4.257, 0.437, 6.066], [8.484, 7.118, 8.49], [6.431, 5.953, 6.167], [5.547, 2.578, 10.162], [6.648, 4.756, 3.747], [8.435, 3.309, 4.94], [9.298, 1.383, 2.159], [6.382, 2.421, 6.319], [3.483, 9.098, 5.448], [8.744, 4.653, 6.927], [0.994, 5.695, 10.518], [3.832, 1.573, 1.096], [11.281, 7.816, 3.722], [4.491, 4.236, 0.702], [5.959, 8.339, 1.133], [11.001, 5.98, 8.028], [8.274, 0.432, 6.0], [1.619, 3.993, 7.795], [4.163, 9.377, 10.22], [2.582, 10.092, 7.78], [9.046, 6.388, 4.562], [3.15, 4.764, 5.043], [0.464, 4.462, 5.405], [6.099, 0.233, 0.12], [2.537, 3.092, 10.338], [5.961, 0.312, 8.242]], "Ta": [[4.843, 1.24, 2.682], [9.478, 8.298, 4.009], [0.178, 2.574, 5.033], [8.343, 2.237, 6.548], [8.563, 8.754, 9.479], [1.964, 5.214, 6.303], [5.443, 10.869, 9.897], [7.351, 3.455, 9.872], [7.869, 5.129, 5.177], [5.437, 5.977, 7.821], [6.348, 4.439, 1.717], [4.999, 7.86, 10.889], [11.207, 9.67, 11.173], [10.221, 4.111, 1.804], [2.98, 8.34, 7.164], [7.644, 0.942, 1.272]], "Zn": [[4.76, 4.456, 4.241]]}}, "structure_relaxed_by_dft": {"cubic_cell_side_angstrom": 11.144, "positions_angstrom": {"Ge": [[4.668, 10.045, 4.894], [5.226, 1.49, 6.82], [3.973, 2.658, 10.833], [7.732, 9.837, 6.167], [2.289, 10.987, 8.835], [3.288, 5.541, 1.367], [7.468, 8.62, 1.296], [0.569, 6.838, 9.108], [9.176, 5.461, 8.165], [10.3, 0.162, 2.804], [2.222, 2.477, 7.311], [1.251, 4.009, 10.835], [0.575, 6.815, 2.096]], "O": [[11.073, 0.89, 4.157], [1.65, 7.178, 6.172], [10.555, 5.551, 1.659], [6.007, 2.52, 1.675], [7.94, 9.632, 7.863], [4.991, 7.997, 7.568], [10.524, 8.087, 9.551], [3.971, 2.564, 7.387], [4.204, 10.549, 3.269], [9.63, 9.815, 3.421], [6.577, 9.371, 9.96], [11.112, 10.821, 1.324], [2.242, 6.583, 2.426], [6.146, 4.421, 8.536], [1.998, 4.315, 1.249], [1.696, 2.356, 5.608], [3.56, 6.825, 0.145], [6.898, 4.735, 0.039], [8.192, 4.142, 2.128], [8.924, 4.446, 9.552], [3.677, 5.89, 7.279], [3.614, 0.684, 9.614], [7.913, 2.133, 11.118], [6.525, 0.702, 3.072], [4.712, 5.478, 2.46], [10.318, 2.154, 6.673], [8.062, 10.262, 1.329], [1.276, 10.246, 10.039], [9.401, 10.127, 10.169], [7.971, 2.157, 8.417], [8.898, 8.597, 5.708], [0.29, 8.09, 0.916], [7.927, 7.794, 2.754], [4.167, 2.393, 3.748], [5.76, 6.724, 9.596], [8.272, 7.779, 0.003], [1.401, 1.154, 8.1], [11.0, 3.259, 3.102], [10.9, 3.175, 0.106], [2.076, 7.588, 8.746], [6.345, 9.512, 5.162], [4.391, 0.391, 5.766], [8.261, 6.955, 8.374], [6.454, 5.796, 6.142], [5.491, 2.208, 9.998], [6.377, 4.374, 3.825], [8.8, 3.094, 4.857], [9.232, 1.443, 2.164], [6.49, 2.496, 6.125], [3.626, 8.737, 5.338], [8.57, 4.412, 6.893], [0.844, 5.637, 10.34], [3.57, 1.592, 1.048], [11.066, 7.433, 3.611], [4.447, 4.215, 0.46], [5.755, 8.27, 1.197], [10.844, 5.965, 7.807], [8.29, 0.334, 5.942], [1.665, 4.097, 7.659], [4.112, 9.52, 10.026], [2.732, 9.884, 7.584], [8.813, 6.114, 4.486], [2.916, 4.872, 4.921], [0.129, 4.592, 5.308], [5.851, 0.208, 0.499], [2.474, 3.085, 9.959], [5.881, 0.351, 8.034]], "Ta": [[4.65, 1.14, 2.57], [9.331, 8.019, 3.984], [11.09, 2.656, 4.992], [8.412, 2.09, 6.608], [8.391, 8.627, 9.393], [1.667, 5.295, 6.135], [5.385, 11.037, 9.829], [7.279, 3.416, 9.772], [7.755, 4.775, 5.082], [5.467, 6.056, 7.748], [6.209, 4.353, 1.726], [4.914, 7.946, 10.677], [11.006, 9.605, 11.013], [9.978, 3.769, 1.695], [3.133, 8.075, 7.092], [7.468, 0.942, 1.441]], "Zn": [[4.461, 4.254, 4.182]]}}, "run_times": ["melt and quench on the learned potential PET-MAD-S 1.6 (with VASP's single points, to correct its pressure), 6 runs (96 to 103 atoms): 6,453 to 13,986 s each on 4 vCPUs (AMD EPYC, Intel Xeon).", "r²SCAN+rVV10 relaxation in VASP, 6 runs (96 to 103 atoms): 1,163 to 2,686 s each on 16 vCPUs (AMD EPYC, Intel Xeon).", "r²SCAN response to a field in VASP, 4 runs (96 to 101 atoms): 2,306 to 3,760 s each on 16 vCPUs (AMD EPYC, Intel Xeon).", "r²SCAN+rVV10 force constants in VASP, 4 runs (96 to 101 atoms): 1,050 to 1,915 s each on 16 vCPUs (AMD EPYC, Intel Xeon).", "r²SCAN+rVV10 elastic constants in VASP, with no result: 1,789 s on 16 vCPUs (AMD EPYC).", "HSE06 levels in VASP, 4 runs (96 to 101 atoms): 233 to 371 s each on 16 vCPUs (AMD EPYC, Intel Xeon).", "r²SCAN optical spectrum in VASP, 4 runs (96 to 101 atoms): 772 to 962 s each on 16 vCPUs (AMD EPYC, Intel Xeon).", "r²SCAN+rVV10 elastic constants in VASP, 5 runs (96 to 103 atoms): 1,470 to 3,455 s each on 16 vCPUs (AMD EPYC, Intel Xeon)."]}